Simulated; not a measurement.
{"formula": "Ca2CoPt3Si4", "space_group": "P-4m2", "property": "plasma frequency and Fermi velocity", "method": {"name": "r²SCAN", "program": "The DFT code and BoltzTraP2 26.3.1", "known_error": "In our tests on 28 metals, its plasma frequencies missed the measured ones by 13% in the median and were mostly too high, most of all in the magnets Fe and FeSn, at 1.7 and 2.6 times the measured."}, "notes": ["BoltzTraP2 interpolated the bands from 525 irreducible k-points. The sums over the Fermi surface are at 300 K, without spin–orbit coupling. The plasma frequency is Drude's, unscreened. All electrons are taken to have one mean free path λ, which isn't calculated. Correlations that make electrons heavier are left out.", "These are the figures of the magnetic order that is given, and can change much with that order.", "The remaining notes are on the crystal's structure and ground state.", "r²SCAN puts the magnetic metals Cr, Fe and Co too low in energy beside many of their compounds, so one that has been made can seem unstable, most of all where that element is among its competing phases.", "r²SCAN can give a metal moments that are too large, or that the real one lacks, and can choose the wrong order."], "values": {"plasma_frequency_eV": 3.46, "rms_fermi_velocity_1e5_m_per_s": 4.44, "resistivity_times_mean_free_path_1e-16_ohm_m2": 19.1, "lowest_plasma_frequency_eV": 2.19, "highest_plasma_frequency_eV": 3.95, "resistivity_times_mean_free_path_along_best_axis_1e-16_ohm_m2": 14.9, "resistivity_times_mean_free_path_along_worst_axis_1e-16_ohm_m2": 44.8}, "structure": {"cell": {"a": 4.115, "c": 9.954}, "sites": [["Ca", "2g", 0, 0.5, 0.2471], ["Co", "1a", 0, 0, 0], ["Pt", "1b", 0.5, 0.5, 0], ["Pt", "2g", 0, 0.5, 0.6298], ["Si", "1c", 0.5, 0.5, 0.5], ["Si", "1d", 0, 0, 0.5], ["Si", "2g", 0, 0.5, 0.8763]], "relaxed_in": "r²SCAN", "starting_structure": "a calculated one from the Alexandria database"}, "ground_state": {"method": "r²SCAN", "program": "dft", "energy_above_hull_meV_per_atom": 22, "magnetic_order": "antiferromagnetic"}, "notes_on_the_results": {"notes": ["The plasma frequency is 3.95 eV in the ab plane and 2.19 along c, with a root mean square of 3.46. On their own k-mesh, these sums have 0.39 states per eV and atom at the Fermi level.", "The resistivity times λ is 14.9 × 10⁻¹⁶ Ω m² in the ab plane and 44.8 along c, with a harmonic mean of 19.1."]}, "run_times": {"this_property": ["r²SCAN single point with band energies, 8 runs (20 atoms, 288 k-points, spin-polarised): from 38 s (bands at 30 k-points) to 3.2 min (bands at 320 k-points) on 16 vCPUs (AMD EPYC), summing to 17 min.", "BoltzTraP2, band interpolation and Boltzmann transport, 4 runs (20 atoms, 14 bands): from 4 s (30 irreducible k-points) to 9 s (525 irreducible k-points) on 4 vCPUs (AMD EPYC), summing to 25 s.", "Together these used 4.6 vCPU-hours."]}}